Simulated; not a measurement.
{"formula": "Sr2MgPd3Ge4", "space_group": "P-4m2", "property": "Bader charges", "method": {"name": "r²SCAN, with Bader's analysis of the density", "program": "our DFT code", "known_error": "In our tests on over 100 crystals, our DFT code's and VASP's mean charges of an element differed by 0.01 e in the median, and by about 0.3 e at most, in perchlorates, where our DFT code's match a calculation with all the electrons."}, "notes": ["Sites are numbered by element in the order of the structure's list, and are given only where an element's atoms differ by 0.05 e or more.", "A Bader charge is not an oxidation state: in a salt it's usually smaller, and in an alloy it also counts how the atoms share the space.", "Our own script averages the atoms' charges, and gives any maximum of the density on a bond between two like atoms of a non-metal or metalloid to those atoms.", "Electrons between the atoms, as in an electride, count as an atom's unless the density has a maximum there."], "structure": {"cell": {"a": 4.38, "c": 10.651}, "sites": [["Sr", "2g", 0, 0.5, 0.2566], ["Mg", "1a", 0, 0, 0], ["Pd", "1b", 0.5, 0.5, 0], ["Pd", "2g", 0, 0.5, 0.6202], ["Ge", "1c", 0.5, 0.5, 0.5], ["Ge", "1d", 0, 0, 0.5], ["Ge", "2g", 0, 0.5, 0.858]], "relaxed_in": "r²SCAN", "starting_structure": "a calculated one from the Alexandria database"}, "values": {"mean_charges_e": {"Sr": 1.39, "Mg": 1.53, "Pd": -0.82, "Ge": -0.47}, "charges_of_unlike_sites_e": {"Pd1": -0.86, "Pd2": -0.8, "Ge1": 0.04, "Ge2": 0.06, "Ge3": -0.98}, "mean_basin_volumes_Å3": {"Sr": 18.6, "Mg": 6.6, "Pd": 23.0, "Ge": 22.9}}, "ground_state": {"method": "r²SCAN", "program": "our DFT code", "energy_above_hull_meV_per_atom": 55, "magnetic_order": "none"}, "run_times": {"this_property": ["Our DFT code, r²SCAN single point with Bader charges (10 atoms, 432 k-points): 37 s on 4 vCPUs (AMD EPYC)."]}}